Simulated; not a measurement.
{"formula": "La3Pd2Al4", "space_group": "C2/m", "property": "orbital make-up of the electronic states", "method": {"name": "r²SCAN, with Löwdin's projections of the states", "program": "our DFT code", "known_error": "In our tests on 61 crystals, our DFT code and VASP agreed within 0.05 eV on a centre and 1 point on a share nine times in ten, but another choice of orbitals often changes a share by 10 to 60% of itself, and typically moves a centre by 0.1 eV, or by 0.3 for an early metal's d and 0.7 for a metal's p."}, "notes": ["Our DFT code projects the states on free atoms' orbitals, made orthogonal by Löwdin's method, and our own script averages over energy, so counts and shares are approximate.", "A shell's centre is the mean energy of the middle 80% of its filled states, over all its element's atoms, and its marks are the means around their 10% and 90% points. Its count includes its share of the bonds, so a formally empty shell has one too.", "Energies are from the Fermi level, and states are counted down to −12 eV, or −17 for La 5d and Al 3p. A shell may have gaps between its marks, so its centre is a mean and needn't be a level. Weight in a distant band can pull a mark far out, and the centre too.", "Densities of states are of both spins, and are converged to about 5%, except beside narrow peaks and in dips. Those at the Fermi level are averaged over about 0.1 eV, so beside a steep edge they take in its tail.", "The rest of the states lies in shells that aren't named, such as most elements' outer s, or in no orbital, as between the atoms. Most metals' empty p shells aren't projected on, so their neighbours' counts and shares take in part of that weight.", "The d shell of La is wide enough to take in part of the neighbours' states, so its weight in the filled states and at the Fermi level can be too high.", "The f shell of La is empty in the free atom, so its count is mixed in from other states, and its weight in the filled states and at the Fermi level depends much on the projection."], "structure": {"cell": {"a": 11.413, "b": 4.51, "c": 8.846, "beta": 111.87}, "sites": [["La", "2a", 0, 0, 0], ["La", "4i", 0.3179, 0, 0.3599], ["Pd", "4i", 0.4014, 0, 0.7326], ["Al", "4i", 0.0145, 0, 0.3531], ["Al", "4i", 0.2551, 0, 0.9149]], "relaxed_in": "r²SCAN", "starting_structure": "a calculated one from the Alexandria database"}, "values": {"filled_shells": {"La 5d": {"electrons_per_atom": 2.1, "centre_eV": -2.19, "lower_mark_eV": -5.3, "upper_mark_eV": -0.3}, "La 4f": {"electrons_per_atom": 0.2, "centre_eV": -1.51, "lower_mark_eV": -3.8, "upper_mark_eV": -0.2}, "Pd 4d": {"electrons_per_atom": 9.2, "centre_eV": -3.18, "lower_mark_eV": -3.9, "upper_mark_eV": -2.3}, "Al 3p": {"electrons_per_atom": 2.1, "centre_eV": -1.96, "lower_mark_eV": -5.0, "upper_mark_eV": -0.4}}, "states_at_the_fermi_level_per_eV_per_atom": 0.4, "mean_states_per_eV_per_atom_in_ranges_from_the_fermi_level": {"−1.5 to 0 eV": 0.67, "−0.3 to 0 eV": 0.57, "0 to 0.3 eV": 0.31, "0 to 1.5 eV": 0.59}, "shares_at_the_fermi_level_percent": {"La 5d": 41, "Al 3p": 37, "Pd 4d": 6, "La 4f": 5, "the rest": 11}, "states_at_the_fermi_level_per_eV_per_atom_of_its_element": {"La 5d": 0.49, "La 4f": 0.06, "Pd 4d": 0.11, "Al 3p": 0.33}}, "ground_state": {"method": "r²SCAN", "program": "our DFT code", "energy_above_hull_meV_per_atom": 50, "magnetic_order": "none"}, "notes_on_the_results": {"notes": ["Within 1.5 eV of the Fermi level the density of states, per eV and atom and averaged over about 0.1 eV, is highest (0.92) at +0.85 eV. Within 1.5 eV of the Fermi level it is lowest (0.28) at +0.25 eV."]}, "run_times": {"this_property": ["Our DFT code, r²SCAN single point with density of states (9 atoms, 405 k-points, 2,048-point k-mesh for the density of states): 38 s on 16 vCPUs (AMD EPYC)."]}}